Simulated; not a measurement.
{"formula": "YPt8", "space_group": "I4/mmm", "property": "plasma frequency and Fermi velocity", "method": {"name": "r²SCAN", "program": "The DFT code and BoltzTraP2 26.3.1", "known_error": "In our tests on 28 metals, its plasma frequencies missed the measured ones by 13% in the median and were mostly too high, most of all in the magnets Fe and FeSn, at 1.7 and 2.6 times the measured."}, "notes": ["BoltzTraP2 interpolated the bands from 7017 irreducible k-points. The sums over the Fermi surface are at 300 K, without spin–orbit coupling. The plasma frequency is Drude's, unscreened. All electrons are taken to have one mean free path λ, which isn't calculated. Correlations that make electrons heavier are left out."], "structure": {"cell": {"a": 8.519, "c": 4.003}, "sites": [["Y", "2a", 0, 0, 0], ["Pt", "8h", 0.331, 0.331, 0], ["Pt", "8i", 0.3348, 0, 0]], "relaxed_in": "r²SCAN", "starting_structure": "a calculated one from the Alexandria database"}, "values": {"plasma_frequency_eV": 5.56, "rms_fermi_velocity_1e5_m_per_s": 4.22, "resistivity_times_mean_free_path_1e-16_ohm_m2": 7.85, "lowest_plasma_frequency_eV": 5.5, "highest_plasma_frequency_eV": 5.66, "resistivity_times_mean_free_path_along_best_axis_1e-16_ohm_m2": 7.63, "resistivity_times_mean_free_path_along_worst_axis_1e-16_ohm_m2": 7.97}, "ground_state": {"method": "r²SCAN", "program": "dft", "energy_above_hull_meV_per_atom": 50, "magnetic_order": "none"}, "notes_on_the_results": {"notes": ["The plasma frequency is 5.50 eV in the ab plane and 5.66 along c, with a root mean square of 5.56. On their own k-mesh, these sums have 1.07 states per eV and atom at the Fermi level.", "The resistivity times λ is 7.97 × 10⁻¹⁶ Ω m² in the ab plane and 7.63 along c, with a harmonic mean of 7.85."]}, "run_times": {"this_property": ["r²SCAN single point with band energies (9 atoms, 320 k-points, bands at 78 k-points): 15 s on 4 vCPUs (AMD EPYC).", "r²SCAN single point with band energies, 18 runs (9 atoms, 320 k-points): from 8 s (bands at 150 k-points) to 34 s (bands at 1,003 k-points) on 16 vCPUs, summing to 5.2 min.", "BoltzTraP2, band interpolation and Boltzmann transport, 5 runs (9 atoms, 8 bands): from 9 s (78 irreducible k-points) to 47 s (2,418 irreducible k-points) on 4 vCPUs (Intel Xeon), summing to 88 s.", "BoltzTraP2, band interpolation and Boltzmann transport (9 atoms, 8 bands, 7,017 irreducible k-points): 4.1 min on 32 vCPUs (AMD EPYC).", "Together these used 3.7 vCPU-hours."]}}